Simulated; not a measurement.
{"reaction": "CuCl(py) → CuCl + pyridine", "what": "Loss of py from chloro(pyridine)copper as a neutral molecule, in the gas", "ligands": {"py": "pyridine"}, "about": "Each species is calculated as one uncharged molecule in vacuum, in its lowest form found, whatever its form in a real solid, liquid or vapour. Molecules are chosen to fill series, and some have never been made.", "series": ["Loss of py from MCl(py) as a neutral molecule, in the gas", "Loss of L from CuClL as a neutral molecule, in the gas", "Loss of py from Cu(py)Z as a neutral molecule, in the gas"], "method": {"program": "The DFT code, in Gaussian basis sets, with all electrons and scalar relativity (X2C).", "structures": "Shapes, conformers and spins were searched with the learned potential OrbMol-v2. The lowest few of each spin were then relaxed in PBE0-D3(BJ), which also gave the harmonic vibrations. That used x2c-TZVPPall on C and H, and the energies' basis on other atoms.", "energies": "Single points on those structures, each with a search for lower electronic states, in x2c-TZVPPall (quadruple zeta from K on) with added diffuse functions, and with no counterpoise correction. Open shells are unrestricted, and so is a singlet where that lowers it. Each species has the spin that is lowest in ωB97M-V, which is the main method. ωB97M(2) is a double hybrid. Its second-order term can fail badly for a partly filled d shell, above all in the first row.", "CCSD(T)": "On restricted Hartree–Fock orbitals, in x2c-TZVPPall, plus MP2's change on going to x2c-QZVPPall with added diffuse functions. Hf to Hg instead have cc-pwCVTZ-PP and cc-pwCVQZ-PP, with core potentials. The valence is correlated, with any shells just under it, and the rest is frozen. It isn't extrapolated to a complete basis.", "thermal_terms": "An ideal gas at 1 bar, of rigid rotors with PBE0-D3(BJ)'s unscaled harmonic vibrations. The entropy of modes under about 100 cm⁻¹ is damped by Grimme's formula. Only one conformer counts, so entropies and free energies of floppy molecules are rough. All the methods share these terms, and the spin–orbit shift.", "charges_and_bond_orders": "Intrinsic charges and spin populations come from the DFT code's own form of intrinsic atomic orbitals, and bond orders are Wiberg–Mayer indices in similar orbitals.", "spin_orbit_coupling": "Only degenerate radicals' first-order lowering is counted, from their PBE0 orbitals, or for a free atom from the DFT code's built-in PBE atom."}, "check_against_measurements": "On 25 measured binding enthalpies of neutral ligands (mostly CO on transition metals, and amines and ethers on group 13), ωB97M-V is off by a mean of 13 kJ/mol (12%), and misses the marks that were set beforehand. Its changes between like molecules are 52% off, and 23 of the 27 clear ones have the right sign. The other methods' mean errors are PBE0-D3(BJ) 14% (a miss), r²SCAN-D4 17% (a miss), ωB97M(2) 27% (a miss), CCSD(T) 9.9% on 18. CCSD(T)'s leaves out 2 cases with a free Cu atom or opposed spins, withheld by a rule made after this check showed that such values can be far off.", "check_of_the_search": "Of 139 random reactions that were searched again, with 2.5 times the effort and other random starts, 0 of 263 species and 2 of 32 saddles came out over 4 kJ/mol lower. The largest fall in a barrier was 41 kJ/mol (13%). The reaction enthalpies moved by a mean of 0.1 kJ/mol (0.04%). That leaves out 1 whose repeat hadn't ended.", "doubts": ["Some of these results are doubtful; see the notes after them."], "products_less_reactants": {"enthalpy_at_298_K_kJ_per_mol": {"ωB97M-V": 176.7, "PBE0-D3(BJ)": 185.3, "r²SCAN-D4": 212.6, "ωB97M(2)": 208.0, "CCSD(T)": 206.1}, "agreement": "The 5 values agree on its sign. They span 36 kJ/mol, or 20% of ωB97M-V's.", "its_parts_kJ_per_mol": {"ωB97M-V electronic energy": 182.9, "spin–orbit shift": 0.0, "PBE0-D3(BJ) zero-point energy": -6.4, "heating to 298 K": 0.2}, "PBE0-D3(BJ)_entropy_at_298_K_J_per_mol_K": 151, "ωB97M-V_Gibbs_energy_at_1_bar_kJ_per_mol": {"298 K": 132, "500 K": 100, "700 K": 68}, "D3(BJ)_dispersion's_part_of_PBE0's_value_kJ_per_mol": 8.5}, "the_broken_bond_in_PBE0-D3(BJ)": {"ligand": "py", "distances_Å": {"Cu–N": 1.881}, "bond_order": 0.34, "relaxed_force_constant_N_per_m": 187, "ligand's_intrinsic_charge_e": 0.14, "ligand's_Bader_charge_e": 0.12, "electronic_energy_to_part_the_unrelaxed_fragments_kJ_per_mol": 193, "their_relaxation_afterwards_kJ_per_mol": {"the rest": 0, "the ligand": -1}}, "ceilings_on_the_rate": {"method": "A rough ceiling, as no path was searched: the equilibrium constant, times the rate at which the two products would rejoin if every collision of hard spheres 5 Å across did so, and at most kT/h. A barrier to rejoining, a change of spin or the need to line up makes the real rate lower, perhaps by powers of ten. It's the forward rate alone, in the high-pressure limit, so a small molecule at a reactor's pressure can be far slower, and a surface far faster. The rates aren't checked against measurements, and an error of 10 kJ/mol changes one 8-fold at 300 °C. The methods share their entropies, whose error can be tenfold too, and isn't in the spread.", "200 °C": {"log10_of_the_rate_per_s": {"ωB97M-V": -1.7, "PBE0-D3(BJ)": -2.7, "r²SCAN-D4": -5.7, "ωB97M(2)": -5.2, "CCSD(T)": -5.0}, "spread_across_methods_in_powers_of_ten": 4.0, "in_ωB97M-V": {"set_by": "the products' parting", "ΔH_kJ_per_mol": 175, "log10_of_the_prefactor_of_exp(−ΔH/RT)_per_s": 17.6}}, "300 °C": {"log10_of_the_rate_per_s": {"ωB97M-V": 1.7, "PBE0-D3(BJ)": 0.9, "r²SCAN-D4": -1.6, "ωB97M(2)": -1.2, "CCSD(T)": -1.0}, "spread_across_methods_in_powers_of_ten": 3.3, "in_ωB97M-V": {"set_by": "the products' parting", "ΔH_kJ_per_mol": 174, "log10_of_the_prefactor_of_exp(−ΔH/RT)_per_s": 17.5}}, "400 °C": {"log10_of_the_rate_per_s": {"ωB97M-V": 4.1, "PBE0-D3(BJ)": 3.4, "r²SCAN-D4": 1.3, "ωB97M(2)": 1.6, "CCSD(T)": 1.8}, "spread_across_methods_in_powers_of_ten": 2.8, "in_ωB97M-V": {"set_by": "the products' parting", "ΔH_kJ_per_mol": 173, "log10_of_the_prefactor_of_exp(−ΔH/RT)_per_s": 17.5}}}, "species": [{"species": "CuCl(py)", "name": "chloro(pyridine)copper", "formula": "C5H5ClCuN", "spin": "singlet", "starts_relaxed": {"by the learned potential": 40, "by DFT, until clearly higher": 1}, "in_PBE0-D3(BJ)": {"bonds_to_the_centre": [{"ligand": "Cl", "count": 1, "distances_Å": {"Cu–Cl": 2.061}, "bond_order": 0.54, "relaxed_force_constant_N_per_m": 228, "ligand's_intrinsic_charge_e": -0.68}, {"ligand": "py", "count": 1, "distances_Å": {"Cu–N": 1.881}, "bond_order": 0.34, "relaxed_force_constant_N_per_m": 187, "ligand's_intrinsic_charge_e": 0.14}], "angles_degrees": {"Cl–Cu–N": [180]}, "centre's_charge_e": {"intrinsic": 0.55, "Bader": 0.53}, "dipole_moment_D": 10.24, "highest_filled_level_eV": -6.51, "orbital_gap_eV": 4.24, "zero_point_energy_kJ_per_mol": 243.1, "entropy_at_298_K_J_per_mol_K": 368, "strongest_harmonic_infrared_bands_[cm⁻¹,km/mol]": [[430, 24], [716, 55], [778, 19], [1492, 35], [1529, 12]], "atoms_Å": "Cu 0.000 0.000 0.000; Cl 0.264 -2.000 0.425; C 0.290 2.769 0.406; C 0.140 4.119 0.157; C -0.583 4.519 -0.954; C -1.131 3.548 -1.775; C -0.937 2.218 -1.459; N -0.238 1.826 -0.386; H 0.848 2.415 1.263; H 0.588 4.838 0.829; H -0.717 5.570 -1.177; H -1.704 3.809 -2.655; H -1.348 1.429 -2.075"}}, {"species": "CuCl", "name": "copper monochloride", "formula": "ClCu", "spin": "singlet", "spins_tried": ["singlet", "triplet"], "starts_relaxed": {"by the learned potential": 14, "by DFT, until clearly higher": 2}, "in_PBE0-D3(BJ)": {"bonds_to_the_centre": [{"ligand": "Cl", "count": 1, "distances_Å": {"Cu–Cl": 2.05}, "bond_order": 0.71, "relaxed_force_constant_N_per_m": 229, "ligand's_intrinsic_charge_e": -0.6}], "centre's_charge_e": {"intrinsic": 0.6, "Bader": 0.56}, "dipole_moment_D": 4.89, "highest_filled_level_eV": -7.52, "orbital_gap_eV": 4.52, "zero_point_energy_kJ_per_mol": 2.5, "entropy_at_298_K_J_per_mol_K": 237, "strongest_harmonic_infrared_bands_[cm⁻¹,km/mol]": [[414, 19]], "atoms_Å": "Cu 0.000 0.000 0.000; Cl -1.298 -1.571 -0.228"}}, {"species": "pyridine", "name": "pyridine", "formula": "C5H5N", "smiles": "c1ccncc1", "spin": "singlet"}], "notes_on_the_results": {"doubts": ["ωB97M-V's reaction energy is 29 kJ/mol below CCSD(T)'s 212 (both electronic), so the main value is unsure."]}, "run_times": ["search over shapes, conformers and spins, with the learned potential OrbMol-v2, 3 runs (2 to 13 atoms): 12 to 83 s each on 4 vCPUs (AMD EPYC).", "PBE0-D3(BJ) relaxations and vibrations, in the DFT code (13 atoms): 165 s on 8 vCPUs (AMD EPYC).", "single points in four functionals, with PBE0's charges and bond orders, in the DFT code (13 atoms): 102 s on 8 vCPUs (AMD EPYC).", "PBE0-D3(BJ) relaxations and vibrations, in the DFT code, 2 runs (2 to 11 atoms): 23 to 40 s each on 4 vCPUs (AMD EPYC).", "single points in four functionals, with PBE0's charges and bond orders, in the DFT code, 2 runs (2 to 11 atoms): 44 to 79 s each on 4 vCPUs (AMD EPYC).", "CCSD(T) in a triple-zeta basis, and MP2 in a quadruple-zeta one, in the DFT code, 2 runs (11 to 13 atoms): 17 to 341 s each on 16 vCPUs (AMD EPYC).", "CCSD(T) in a triple-zeta basis, and MP2 in a quadruple-zeta one, in the DFT code (2 atoms): 8 s on 4 vCPUs (AMD EPYC).", "PBE0-D3(BJ) single points of the two unrelaxed fragments, in the DFT code (2 atoms): 8 s on 4 vCPUs (AMD EPYC)."]}